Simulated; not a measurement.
{"formula": "SrAlGeH", "space_group": "P3m1", "property": "spontaneous polarisation and its reversal", "method": {"name": "r²SCAN, with a search for a non-polar structure from which the Berry phase could be followed, at 0 K", "program": "The DFT code, with our own scripts for that search", "known_error": "In our tests on eight crystals a second program repeated the reference's energy within about 4 meV per atom, but those references all had sound paths to their crystals, and lay less than 200 meV per atom above them."}, "notes": ["The reference was relaxed with its symmetry held, and is given with its own axes, origin and order of sites.", "The search went on to far references, which take a large shear, or a shift of over 1.2 Å for some atom or 0.56 Å as a root mean square.", "References were sought only in the crystal's primitive cell. An antipolar order that needs a larger cell wasn't tried, and could lie far lower, even below the crystal."], "caution": "Some of these results are doubtful; see the notes after them.", "values": {"spontaneous_polarisation_μC_per_cm2": null, "switching_barrier_upper_bound_meV_per_atom": null, "polar_well_depth_upper_bound_meV_per_atom": null, "ideal_switching_field_upper_bound_MV_per_cm": null, "reference_energy_above_the_crystal_meV_per_atom": 77.8, "reference_structure": {"space_group": "P-6m2", "cell": {"a": 4.282, "c": 4.668}, "sites": [["Sr", "1a", 0, 0, 0], ["Al", "1d", "1/3", "2/3", 0.5], ["Ge", "1f", "2/3", "1/3", 0.5], ["H", "1c", "1/3", "2/3", 0]]}}, "structure": {"cell": {"a": 4.24, "c": 4.99}, "sites": [["Sr", "1a", 0, 0, 0], ["Al", "1b", "1/3", "2/3", 0.4578], ["Ge", "1c", "2/3", "1/3", 0.5601], ["H", "1b", "1/3", "2/3", 0.1111]], "relaxed_in": "r²SCAN", "starting_structure": "a calculated one from the Materials Project"}, "ground_state": {"method": "r²SCAN", "program": "dft", "energy_above_hull_meV_per_atom": 0, "magnetic_order": "none"}, "notes_on_the_results": {"notes": ["No polarisation or barrier is given. The reference is a non-polar structure halfway to the reversed crystal, but it has no gap, or one under 0.15 eV, in r²SCAN (whose gaps are usually too narrow). Each atom is taken straight to a nearby place of its kind in the reversed copy, so routes on which a group turns far, and most on which layers slide, aren't tried.", "With no path to it, a reference this high says little of how firmly the crystal is polar, and no depth is given for the polar well.", "A far one, in space group P2/m, lies 551 meV per atom above the crystal. It gives no polarisation, since it has no gap, or one under 0.15 eV, in r²SCAN (whose gaps are usually too narrow).", "The remaining notes are on the crystal's structure and ground state.", "At its size, the gap in r²SCAN is typically 20 to 40% too narrow, by our tests, and can be under half the real one."]}, "run_times": {"this_property": ["r²SCAN relaxation, 4 runs (4 atoms): from 7 s (135 k-points, 6 steps) to 16 s (440 k-points, 8 steps) on 4 vCPUs (AMD EPYC), summing to 42 s.", "r²SCAN relaxation, 3 runs (4 atoms): from 9 s (3,584 k-points, 5 steps) to 24 s (2,430 k-points, 8 steps) on 16 vCPUs (AMD EPYC), summing to 43 s.", "r²SCAN single point (4 atoms, 648 k-points): 5 s on 4 vCPUs (AMD EPYC).", "Together these used 15 vCPU-minutes."]}}